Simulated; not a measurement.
{"formula": "NiPd4AlP", "space_group": "P4/mmm", "property": "band gap", "method": {"name": "HSE06, without phonons or spin–orbit coupling", "program": "dft", "known_error": "In our tests HSE06 closed several narrow gaps, of up to 0.3 eV, and an optical one of 0.75 eV. A zero can also be false where the real crystal has a lower symmetry."}, "values": {"band_gap_eV": 0.0}, "structure": {"cell": {"a": 3.882, "c": 6.518}, "sites": [["Ni", "1a", 0, 0, 0], ["Pd", "4i", 0, 0.5, 0.2768], ["Al", "1c", 0.5, 0.5, 0], ["P", "1b", 0, 0, 0.5]], "relaxed_in": "r²SCAN", "starting_structure": "a calculated one from the Open Quantum Materials Database"}, "ground_state": {"method": "r²SCAN", "program": "dft", "energy_above_hull_meV_per_atom": 67, "band_gap_eV": 0.0, "magnetic_order": "none"}, "run_times": {"this_property": ["HSE06 single point with band energies (7 atoms, 144 k-points, bands at 6 k-points): 14 s on 16 vCPUs (AMD EPYC)."]}}